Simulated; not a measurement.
{"film": "amorphous In–Ga–Zn oxide (In:Ga:Zn = 1:3:2)", "defect": "one H in an oxygen vacancy", "method": "Plane-wave PAW DFT in VASP 6.6.1, with the potentials In_d, Ga_d_GW, Zn, O and H, at 450 eV, in a periodic amorphous cell of about 72 metal atoms, made self-consistent at the one k-point (¼, ¼, ¼). Each run begins with a rough one in PBEsol, which in a charged cell gives a BRMIX warning, as it starts from neutral atoms. Every run is a single point at a structure that r²SCAN relaxed in our DFT code, in a cell that a learned potential had quenched. A defect's structure is a minimum from a search about one site. It needn't be the lowest there, nor its charge the stable one. The cell has one defect for about 100 O, and a uniform background cancels any charge. Its O are matched to the perfect film's by the least movement, which also names any vacant site, and a distance from the defect is from the nearest of that site and its H. r²SCAN and LAK are meta-GGAs, and HSE06 is a screened hybrid. A shift is a core electron's binding energy, as XPS sees it, less its element's mean in the perfect cell. An initial-state shift has no hole, and is that of the depth of r²SCAN's 1s level, for the metals too. A shift with the hole comes from the cost in total energy of taking an electron from one atom's O 1s, In 3d, Ga 2p or Zn 2p shell and out of the cell, while the valence electrons relax, without spin, and the atoms and the other core electrons are held. That cost less the 1s level's depth is set against its mean over eight O, or two atoms of that metal, drawn at random from the perfect cell, and the difference is added to the initial-state shift. A defect's cell is aligned with the perfect one on the levels of the half of the atoms that lie furthest from the defect. The atoms described are any hydroxyl's O, the nearest metal to any H on metal and, where electrons are trapped, the nearby metal or pair of metals whose spheres gain most s electrons in r²SCAN. Beside an H, those must also match the metals that hold the electrons in our DFT code. If that leaves no O or no metal, the most changed one is added, which is that within 4 Å whose 1s level the defect moves most, up or down. In, Ga and Zn count as bonded to O within 2.65, 2.35 and 2.5 Å, and to H within 2.45, 2.2 and 2.25, and H to O within 1.3.", "film's_making": "The film is modelled by 8 cubic, periodic and stoichiometric cells of 168 atoms, with no surface and no hydrogen of their own. A learned potential cooled each from a melt, at 10 K/ps from 1,900 to 700 K, at no pressure. r²SCAN relaxed the cells to zero pressure, though a cube keeps a shear stress of about 1 GPa, and aged them: it put a vacancy (neutral, and +2) or a proton at each O, or a hydride beside each metal atom, relaxed, undid that and relaxed again, and kept any form that was over 0.04 eV lower with no O–O or metal–metal bond. A wider search can still find lower ones. A sputtered or ALD film isn't made so, and its structure may differ.", "known_errors": "An initial-state shift can have the wrong sign beside a defect: in our first 450 or so defects, r²SCAN's hole added 0.4 to 1.0 eV at a hydroxyl, and took 0.3 to 1.0 eV from a metal with trapped electrons, 0.2 ± 0.1 from a hydride's metal and 0.1 ± 0.2 from an O beside a vacancy. Beside a charged defect that was alone, with no free carriers, the shifts would be roughly 0.2 eV higher for each positive charge and lower for each negative one, which can be 100% of them, and that isn't added. The few drawn atoms leave the zero of the shifts with a hole unsure by about 0.04 eV, or 8% of a shift of 0.5 eV. In five defects' cells, a cutoff of 600 eV or four k-points moved r²SCAN's shifts by at most 0.01 eV, or 2% of their mean size. Between gases, such shifts were within about 5% of those of PySCF with all electrons, though each metal had only two or three gases. No larger cell was tried, and no second code has repeated a film.", "lab_check": "Against hydroxyls' measured O 1s shifts in eight crystalline hydroxides and oxyhydroxides, r²SCAN's were 14% (0.16 eV) off on average, mostly too small, which passes our bar of 25%. LAK's and HSE06's were 12% off. In amorphous InGaZnO₄, ZnGa₂O₄ and ZnAl₂O₄, seven separations of O 1s from a metal's line, less the same in that metal's own oxide, were 92% (0.23 eV) off in r²SCAN, which misses that bar, though the sources themselves scatter by 0.1 to 0.3 eV. The shifts of metal–metal bonds in GaSe and InSe had the right sign and were 33% too small, but are too few for a test. No shift at a vacancy or a hydride was checked.", "series": "XPS shifts: single H atoms in oxygen vacancies in amorphous In–Ga–Zn oxide (In:Ga:Zn = 1:3:2)", "cell": {"name": "cell 5, site 78", "atoms_with_no_defect": "In12 Ga36 Zn24 O96", "side_Å": 12.89, "film's_density_g/cm³": 5.48}, "charge": "+1", "hydrogen_is": "H on metal", "metals_about_the_vacant_site_in_the_perfect_film": "InGaZn2", "atoms_within_4_Å_of_the_defect_or_described_below,_by_their_numbers_in_this_cell,_xyz_in_Å": "the vacant site: 0.69 0.07 -0.36; H 167: 0.00 0.00 0.00; Ga 28: 0.07 1.54 0.23; Zn 61: -0.55 -1.30 -1.29; Zn 69: 1.97 -1.46 0.80; O 96: 1.39 2.23 -0.92; O 166: 0.66 -2.41 -0.34; O 145: 3.02 0.23 0.84; O 136: -2.36 -0.92 -0.88; In 2: 3.19 0.94 -1.13; O 88: 0.67 1.95 1.95; O 148: -2.15 0.10 1.89; O 157: -1.18 2.57 -0.74; Zn 52: -0.90 -1.35 2.47; O 155: 3.07 -1.04 -1.73; O 147: 1.08 -1.00 2.62; O 144: 0.22 -1.46 -3.04; Ga 16: -3.37 -0.31 0.58; Ga 35: 1.99 -1.89 -2.95; Ga 40: 1.30 0.76 3.25; Ga 23: 0.04 3.31 -2.15; O 72: -1.21 -3.10 1.87; Zn 48: -0.70 -3.76 0.16; O 82: 3.22 -2.96 0.10", "atoms": [{"line": "O 1s of atom 166", "is": "the most changed O within 4 Å", "neighbours_(and_how_many_O_each_metal_has)": "Zn at 1.90 Å (3 O), Zn at 1.98 Å (4 O), Zn at 1.98 Å (4 O), Zn at 2.07 Å (4 O)", "from_the_defect_Å": 2.48, "in_the_perfect_film": "Zn at 1.91 Å (4 O), Zn at 1.94 Å (4 O), Zn at 1.97 Å (4 O), Zn at 2.01 Å (5 O)", "moved_from_there_Å": 0.16, "initial-state_shift_in_r²SCAN_eV": -0.03, "of_which_the_change_from_the_perfect_film_eV": 0.63, "shift_with_the_hole_eV": {"r²SCAN": -0.19, "LAK": -0.25, "HSE06": -0.2}}, {"line": "Ga 2p of atom 28", "is": "the nearest metal to an H on metal", "neighbours": "O at 1.87, 1.88 and 1.89 Å; H at 1.56 Å; nearest metal Ga at 2.97 Å", "from_the_defect_Å": 1.56, "in_the_perfect_film": "O at 1.79, 1.86, 1.87 and 1.91 Å; nearest metal Ga at 2.97 Å", "moved_from_there_Å": 0.09, "initial-state_shift_in_r²SCAN_eV": 0.91, "of_which_the_change_from_the_perfect_film_eV": 0.32, "shift_with_the_hole_eV": {"r²SCAN": 0.71, "LAK": 0.74, "HSE06": 0.76}}], "other_atoms_within_4_Å": {"columns": "the atom (and its neighbours), its distance from the defect in Å, its initial-state shift in r²SCAN, and the change in that from the perfect film, in eV", "rows": ["Zn 61 (3 O and 1 H, was 4 O) 1.91 0.88 1.11", "Zn 69 (4 O, was 5 O) 2.31 0.57 0.66", "O 96 (In2Ga2) 2.34 0.63 0.23", "O 145 (InGaZn) 2.63 0.04 0.48", "O 136 (Ga2Zn) 2.68 0.35 0.11", "In 2 (5 O, was 6 O) 2.76 0.23 0.08", "O 88 (Ga3) 2.84 1.01 -0.02", "O 148 (Ga2Zn) 2.87 0.15 -0.07", "O 157 (Ga2Zn2) 2.93 0.95 0.01", "Zn 52 (4 O) 2.95 0.00 0.00", "O 155 (InGa2) 2.97 0.30 0.22", "O 147 (GaZn3) 3.00 0.68 0.09", "O 144 (InGaZn) 3.12 0.31 0.30", "Ga 16 (4 O) 3.43 0.01 0.03", "Ga 35 (4 O) 3.50 0.38 0.12", "Ga 40 (4 O) 3.58 0.36 0.01", "Ga 23 (5 O) 3.77 0.25 0.07", "O 72 (GaZn2) 3.82 -0.61 -0.02", "Zn 48 (4 O) 3.83 0.01 0.24", "O 82 (Ga2Zn2) 3.97 0.22 0.30"]}, "initial-state_shifts_in_r²SCAN_of_the_cell's_95_O": {"mean_change_from_the_perfect_film_of_the_12_within_4_Å_eV": 0.19, "greatest_eV": {"here": 1.01, "at_the_same_sites_in_the_perfect_film": 1.03}, "number_over_+0.8_eV": {"here": 4, "at_the_same_sites_in_the_perfect_film": 2}}, "rough_addition_to_the_shifts_beside_the_defect_if_it_were_alone,_with_no_background_or_free_carriers,_as_a_point_charge_in_the_film's_calculated_static_permittivity_eV": 0.23, "mean_seconds_for_one_hole_on_16_vCPUs,_with_the_last_two_starting_from_r²SCAN's_orbitals": {"the start in PBEsol": 293, "r²SCAN": 468, "LAK": 443, "HSE06": 2742}, "run_times": ["r²SCAN ground state, with core levels and field gradients, in VASP, 2 runs (168 atoms): 504 to 759 s each on 16 vCPUs (Intel Xeon).", "single points with a core hole in r²SCAN, then LAK, then HSE06, in VASP, 2 runs (168 atoms): 3,293 to 4,604 s each on 16 vCPUs (AMD EPYC, Intel Xeon).", "LAK ground state, with core levels and field gradients, in VASP (168 atoms): 1,032 s on 16 vCPUs (AMD EPYC).", "HSE06 ground state, with core levels and field gradients, in VASP (168 atoms): 3,375 s on 16 vCPUs (AMD EPYC)."]}